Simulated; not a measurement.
{"formula": "Cu2MgIn2S5", "space_group": "Cm", "property": "Bader charges", "method": {"name": "r²SCAN, with Bader's analysis of the density", "program": "our DFT code", "known_error": "In our tests on over 100 crystals, our DFT code's and VASP's mean charges of an element differed by 0.01 e in the median, and by about 0.3 e at most, in perchlorates, where our DFT code's match a calculation with all the electrons."}, "notes": ["Sites are numbered by element in the order of the structure's list, and are given only where an element's atoms differ by 0.05 e or more.", "A Bader charge is not an oxidation state: in a salt it's usually smaller, and in an alloy it also counts how the atoms share the space.", "Our own script averages the atoms' charges, and gives any maximum of the density on a bond between two like atoms of a non-metal or metalloid to those atoms.", "The remaining notes are on the crystal's structure and ground state.", "r²SCAN puts Cu's and Ag's filled d levels too high, so such a compound's gap is typically 0.6 to 1.1 eV too narrow, and can close."], "structure": {"cell": {"a": 20.493, "b": 3.955, "c": 5.513, "beta": 105.53}, "sites": [["Cu", "2a", 0, 0, 0], ["Cu", "2a", 0.1955, 0, 0.1992], ["Mg", "2a", 0.4038, 0, 0.4138], ["In", "2a", 0.5959, 0, 0.6058], ["In", "2a", 0.7974, 0, 0.8161], ["S", "2a", 0.0982, 0, 0.3319], ["S", "2a", 0.2945, 0, 0.5333], ["S", "2a", 0.4983, 0, 0.7833], ["S", "2a", 0.6974, 0, 0.9842], ["S", "2a", 0.9038, 0, 0.1547]], "relaxed_in": "r²SCAN", "starting_structure": "a calculated one, made by putting other elements into a structure from the Materials Project or the Crystallography Open Database and relaxing it with the learned potential PET-OMat"}, "values": {"mean_charges_e": {"Cu": 0.53, "Mg": 1.67, "In": 1.31, "S": -1.07}, "charges_of_unlike_sites_e": {"S1": -0.92, "S2": -1.1, "S3": -1.12, "S4": -0.92, "S5": -1.29}, "mean_basin_volumes_Å3": {"Cu": 14.4, "Mg": 6.3, "In": 18.9, "S": 28.5}}, "ground_state": {"method": "r²SCAN", "program": "our DFT code", "energy_above_hull_meV_per_atom": 23, "magnetic_order": "none"}, "run_times": {"this_property": ["Our DFT code, r²SCAN single point with Bader charges (10 atoms, 192 k-points): 24 s on 4 vCPUs (AMD EPYC)."]}}